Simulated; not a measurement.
{"formula": "HfNiIrSn", "space_group": "F-43m", "property": "Mössbauer parameters", "of": {"nucleus": "193Ir"}, "method": {"name": "r²SCAN", "program": "dft", "known_error": "In our tests its isomer shifts missed 7 measured ones by 0.12 mm/s on average, of a range of 2.5, but none was in an alloy."}, "notes": ["The parameters are for atoms at rest. They are calculated with harder PAW data than usual. Velocities are for the γ ray of 73 keV.", "The isomer shift is against Ir metal, from the density at the nucleus by a straight line that is fitted to the measured shifts of 7 sites. So few sites make the known error itself unsure, and five of them are complex ions, which we calculated in salts of our own choice.", "The values leave out spin–orbit coupling."], "values": {"sites": {"Ir": {"isomer_shift_mm_per_s": 0.52, "quadrupole_splitting_mm_per_s": 0}}}, "structure": {"cell": {"a": 6.389}, "sites": [["Hf", "4a", 0, 0, 0], ["Ni", "4c", 0.25, 0.25, 0.25], ["Ir", "4d", 0.75, 0.75, 0.75], ["Sn", "4b", 0.5, 0.5, 0.5]], "relaxed_in": "r²SCAN", "starting_structure": "a calculated one from the Alexandria database"}, "ground_state": {"method": "r²SCAN", "program": "dft", "energy_above_hull_meV_per_atom": 125, "magnetic_order": "none"}, "notes_on_the_results": {"notes": ["By Löwdin's projections, Ir's d orbitals hold 8.15 electrons. These counts move charge from anions to cations, so they compare only between sites with like neighbours, and to about 0.03 electron."]}, "run_times": {"this_property": ["r²SCAN single point with electric field gradients, 2 runs (4 atoms, 800 eV cutoff): 1.8 min (18×18×18 k-mesh) and 3.9 min (25×25×25 k-mesh) on 4 vCPUs (Intel Xeon).", "r²SCAN single point (4 atoms, 15×15×15 k-mesh): 38 s on 4 vCPUs (Intel Xeon).", "Together these used 25 vCPU-minutes."]}}